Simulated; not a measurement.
{"formula": "BaCaIn2Cl6", "space_group": "R3", "property": "relaxed structure and formation energy", "method": {"name": "r²SCAN+rVV10", "program": "dft"}, "notes": ["A learned potential took the relaxation's first steps, and DFT finished it. No distortion of lower symmetry was looked for, except any that an order of spins or orbitals brings, so the crystal may be unstable against one.", "The hull is built from a list of measured and predicted phases of these elements, in the same method. Most of those were relaxed by a learned potential and then loosely by DFT, which in a few left the potential's cell as it was.", "A label such as In1 counts that element's sites, in the structure's order.", "The formation energy is relative to bcc Ba, fcc Ca, fcc In and Cl₂ molecules.", "Our list of phases has no other structure of this formula, so none was compared.", "The gap of a halide in r²SCAN+rVV10 is typically 25 to 35% too narrow, by our tests."], "caution": "Some of these results are doubtful; see the notes after them.", "values": {"formation_energy_eV_per_atom": -2.071, "energy_above_hull_meV_per_atom": 85, "cohesive_energy_eV_per_atom": 3.83, "band_gap_eV": 3.5, "gap_is_direct": false, "least_direct_gap_eV": 3.62, "density_g_per_cm3": 3.35, "volume_Å3_per_atom": 30.74, "magnetic_order": "none", "dimensions_of_bonding": 3, "is_polar": true, "nearest_neighbours_Å": {"Ca–Cl": 2.72, "In–Cl": 2.95, "Ba–Cl": 3.01}, "neighbours": {"Ba": "6 Cl (3 at 3.01 and 3 at 3.09 Å)", "Ca": "6 Cl (3 at 2.72 and 3 at 2.75 Å) [CaCl₆ octahedron, angles 79 to 104°]", "In1": "6 Cl (3 at 2.95 and 3 at 3.27 Å)", "In2": "6 Cl (3 at 3.18 and 3 at 3.19 Å)", "Cl1": "1 Ca at 2.72 Å, 1 Ba at 3.09 Å and 2 In at 3.19 and 3.27 Å", "Cl2": "1 Ca at 2.75 Å, 2 In at 2.95 and 3.18 Å and 1 Ba at 3.01 Å"}, "shortest_distances_of_other_pairs_Å": {"Ca–In": 3.99}, "lowest_mixture_of_other_formulas": [{"formula": "In7Cl9", "space_group": "Pa-3", "share_of_atoms": 0.356, "formation_energy_eV_per_atom": -1.137, "structure_is_from": "the Materials Project"}, {"formula": "BaCl2", "space_group": "Pnma", "share_of_atoms": 0.3, "formation_energy_eV_per_atom": -3.03, "structure_is_from": "the Materials Project"}, {"formula": "CaCl2", "space_group": "Pbca", "share_of_atoms": 0.3, "formation_energy_eV_per_atom": -2.808, "structure_is_by_analogy": true}, {"formula": "In", "share_of_atoms": 0.044}], "energy_above_that_mixture_meV_per_atom": 85}, "structure": {"cell": {"a": 7.941, "c": 16.888}, "sites": [["Ba", "3a", 0, 0, 0], ["Ca", "3a", 0, 0, 0.4811], ["In", "3a", 0, 0, 0.2446], ["In", "3a", 0, 0, 0.7521], ["Cl", "9b", 0.0782, 0.3439, 0.5475], ["Cl", "9b", 0.0845, 0.6793, 0.0379]], "relaxed_in": "r²SCAN+rVV10", "before_relaxation": {"source": "a calculated one from the Alexandria database", "space_group": "R3", "cell": {"a": 7.823, "c": 19.82}, "sites": [["Ba", "3a", 0, 0, 0], ["Ca", "3a", 0, 0, 0.4964], ["In", "3a", 0, 0, 0.2879], ["In", "3a", 0, 0, 0.7885], ["Cl", "9b", 0.0681, 0.3343, 0.5654], ["Cl", "9b", 0.0796, 0.7011, 0.0719]]}}, "notes_on_the_results": {"notes": ["The crystal's relaxation moved far from the starting structure.", "Through its 6 Cl, Ba shares a face with 1 In, edges with 3 In, and corners with 6 Ca and 3 In. Through its 6 Cl, Ca shares a face with 1 In, edges with 3 In, and corners with 6 Ba and 3 In. Through its 6 Cl, In1 shares a face with 1 Ca, edges with 3 Ba, and corners with 3 Ca and 6 In (In–Cl–In 111 to 126°). Through its 6 Cl, In2 shares a face with 1 Ba, edges with 3 Ca, and corners with 3 Ba and 6 In (In–Cl–In 111 to 126°).", "The CaCl₂ in the mixture lies 10 meV per atom below a measured form, which is in space group Pnnm (COD 1011280).", "No moments survive from a start with parallel spins.", "The band gap is indirect, from the zone-boundary point k = (0, 0, 1.5) to the zone-boundary point k = (0, 0.5, 1). The least direct gap lies at the zone-boundary point k = (0, 0, 1.5). Here k is in the reciprocal axes of the conventional cell."], "on_the_method": {"known_error": "On compounds with a large volume per atom in our tests, it missed measured formation enthalpies by 0.06 eV per atom and volumes by 1.7% on average. Its competing phases and elements may have used any of our builds. Put on one zero, their energies agreed within 0.13 meV per atom in nine of ten, but about one magnetic run in fifty ended in another state."}}, "run_times": {"relaxation_and_ground_state": ["The learned potential PET-MAD, first guess at the structure, which DFT may not use (10 atoms): 10 s on 4 vCPUs (Intel Xeon).", "r²SCAN+rVV10 single point (10 atoms, 3×3×3 k-mesh, spin-polarised): 11 s on 4 vCPUs (Intel Xeon).", "r²SCAN+rVV10 relaxation (10 atoms, 3×3×3 k-mesh, 10 steps): 30 s on 4 vCPUs (Intel Xeon).", "r²SCAN+rVV10 relaxation, 2 runs (10 atoms, 2 steps): 4 s (50 k-points) and 16 s (5×5×5 k-mesh) on 16 vCPUs (Intel Xeon).", "r²SCAN+rVV10 single point with band energies (10 atoms, 50 k-points, bands at 48 k-points): 5 s on 16 vCPUs (AMD EPYC).", "r²SCAN+rVV10 single point with band energies (10 atoms, 50 k-points, bands at 26 k-points): 16 s on 4 vCPUs (Intel Xeon).", "Together these used 11 vCPU-minutes."]}}